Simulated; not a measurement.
{"formula": "ZrPt3", "space_group": "P6_3/mmc", "property": "Seebeck coefficient against doping and temperature", "of": {"carriers": "electrons"}, "method": {"name": "Boltzmann equation at a constant relaxation time, on HSE06's bands with spin–orbit coupling, as our own script fitted them to its levels and r²SCAN's", "program": "The DFT code and BoltzTraP2 26.3.1", "known_error": "In our tests on five undoped semimetals at 300 K, it had the wrong sign in two, and missed the measured coefficients by 8 to 79 μV/K, while it gave another, Fe₂VAl, a false gap of about 1 eV. In later tests with the DFT code on ScAs and WSi₂, whose bands overlap by over 1 eV, it had the right signs, and missed their small coefficients by up to 7 μV/K. Our only test on a doped crystal whose bands overlap by over 0.1 eV in r²SCAN was Cu₃SbSe₄, which is really a semiconductor, and there it missed measured coefficients by up to 370 μV/K."}, "notes": ["Each mass is that of one parabolic band with as many electrons and the same conductivity or Seebeck coefficient. Those are of the electrons alone, and count the undoped crystal's own among them.", "The values without an axis are for grains of all orientations side by side.", "While one sign of carrier conducts, the coefficient depends on how the relaxation time changes with energy, and not on its length. The second set of values has scattering in proportion to the density of states, which in doped crystals missed measurements by more, nearly always falling short, and sometimes had the wrong sign. Among undoped semimetals it had the measured sign in CoSi, NbP, NbAs, TaAs and ScAs, but on r²SCAN's bands not in Fe₂VAl.", "Doping only moves the Fermi level in the static crystal's bands, which is crude at 10²¹ per cm³. Phonon drag and polarons are left out, and whether the crystal can be so doped or so heated isn't calculated."], "caution": "Some of these results are doubtful; see the notes after them.", "structure": {"cell": {"a": 5.688, "c": 9.296}, "sites": [["Zr", "2a", 0, 0, 0], ["Zr", "2c", "1/3", "2/3", 0.25], ["Pt", "6g", 0.5, 0, 0], ["Pt", "6h", 0.8298, 0.6596, 0.25]], "relaxed_in": "r²SCAN", "starting_structure": "a calculated one from the Materials Project"}, "values": {"net_doping_per_cm3": [1e+18, 1e+19, 1e+20, 1e+21], "seebeck_coefficient_microvolt_per_K": {"300 K": [-2, -2, -3, -1], "600 K": [-1, -1, -2, -2], "900 K": [2, 2, 1, -3]}, "seebeck_coefficient_with_scattering_by_density_of_states_microvolt_per_K": {"300 K": [14, 14, 13, 19], "600 K": [35, 35, 34, 32], "900 K": [46, 46, 47, 44]}, "seebeck_coefficient_by_axis_microvolt_per_K": {"a": {"300 K": [8, 8, 7, 11], "600 K": [19, 19, 18, 20], "900 K": [30, 30, 30, 28]}, "c": {"300 K": [-12, -12, -12, -9], "600 K": [-21, -21, -22, -17], "900 K": [-27, -27, -28, -25]}}, "conductivity_over_relaxation_time_1e18_per_ohm_m_s": {"300 K": [83, 83, 84, 88], "600 K": [84, 84, 84, 87], "900 K": [85, 85, 85, 87]}, "conductivity_over_relaxation_time_by_axis_1e18_per_ohm_m_s": {"a": {"300 K": [62, 62, 61, 53], "600 K": [64, 64, 62, 53], "900 K": [66, 66, 64, 54]}, "c": {"300 K": [120, 130, 130, 160], "600 K": [120, 120, 130, 160], "900 K": [120, 120, 130, 150]}}, "undoped_seebeck_coefficient_microvolt_per_K": {"300 K": -2, "600 K": -1, "900 K": 2}, "undoped_seebeck_coefficient_with_scattering_by_density_of_states_microvolt_per_K": {"300 K": 14, "600 K": 35, "900 K": 46}, "undoped_seebeck_coefficient_by_axis_microvolt_per_K": {"a": {"300 K": 8, "600 K": 19, "900 K": 30}, "c": {"300 K": -12, "600 K": -21, "900 K": -27}}, "undoped_conductivity_over_relaxation_time_1e18_per_ohm_m_s": {"300 K": 83, "600 K": 84, "900 K": 85}, "undoped_conductivity_over_relaxation_time_by_axis_1e18_per_ohm_m_s": {"a": {"300 K": 62, "600 K": 64, "900 K": 66}, "c": {"300 K": 120, "600 K": 120, "900 K": 120}}, "undoped_carriers_of_each_sign_per_cm3": {"300 K": 4.7e+20, "600 K": 4.9e+20, "900 K": 5.3e+20}, "fermi_level_above_the_conduction_band_bottom_eV": {"300 K": [0.21, 0.21, 0.23, 0.37], "600 K": [0.2, 0.21, 0.22, 0.37], "900 K": [0.19, 0.2, 0.21, 0.36]}, "conductivity_mass_in_electron_masses": {"300 K": [0.5, 0.5, 0.51, 0.63], "600 K": [0.52, 0.52, 0.53, 0.66], "900 K": [0.57, 0.57, 0.58, 0.71]}, "seebeck_mass_in_electron_masses": {"300 K": [0.94, 0.94, 0.94, 0.83], "600 K": [0.93, 0.93, 0.93, 0.85], "900 K": [0.92, 0.92, 0.92, 0.87]}, "highest_power_factor_over_relaxation_time_1e10_W_per_m_K2_s": {"300 K": 0.079, "600 K": 0.092, "900 K": 0.083}, "doping_at_that_power_factor_per_cm3": {"300 K": 4e+20, "600 K": 5e+20, "900 K": 1e+21}, "seebeck_coefficient_at_that_power_factor_microvolt_per_K": {"300 K": -3, "600 K": -3, "900 K": -3}, "overlap_of_these_bands_eV": 0.69}, "ground_state": {"method": "r²SCAN", "program": "dft", "energy_above_hull_meV_per_atom": 0, "magnetic_order": "none"}, "notes_on_the_results": {"notes": ["The bands are r²SCAN's, corrected by a fit to HSE06's own levels at 48 k-points. Near the edges the fit misses a point that is left out of it by about 11 meV, on average.", "The bands have an overlap of 0.69 eV, against an overlap of 0.67 eV in r²SCAN with spin–orbit coupling. A narrow gap or an overlap can change much with the method, and these results with it. HSE06 was made self-consistent on a thin k-mesh, which can widen a narrow gap by about 0.05 eV.", "Within 0.3 eV of their bottom, the conduction bands have minima at K (2 valleys). Near the valence band's top the fit misses one of HSE06's own levels by 32 meV. Valleys with a barrier of under 15 meV between them count as one.", "BoltzTraP2 interpolated the bands from 606 k-points that symmetry leaves distinct, and misses further points in and around the overlap by about 2 meV.", "If the real crystal has a gap, even HSE06 may leave it too narrow or closed, since the structure was relaxed without one, which can move the bonds that set it.", "The undoped crystal's own electrons and holes change the coefficient by 10 μV/K or more up to 10²¹ per cm³ at 300 K, up to 10²¹ at 600 K and up to 10²¹ at 900 K, and the second set's often at heavier doping and lower temperature too. Those values, of which some even have their sign reversed, hang on the overlap, and on giving electrons and holes the same relaxation time.", "The undoped values hang on the overlap, and the coefficient above all on the assumption that electrons and holes have the same relaxation time. At 300 and 600 K the two sets disagree even in its sign, so the bands alone don't settle it.", "The highest power factor is sought among the dopings of 10¹⁷ to 10²¹ per cm³ that give the coefficient the carriers' own sign, and leave the Fermi level within 0.5 eV of the overlap. At 900 K it is still rising at one of those limits. At 300, 600 and 900 K its coefficient is under 100 μV/K in size, so the carriers' own conduction of heat would leave a poor thermoelectric."]}, "run_times": {"this_property": ["r²SCAN+SOC single point with band energies, 17 runs (16 atoms, 320 k-points): from 30 s (bands at 6 k-points) to 67 s (bands at 48 k-points) on 16 vCPUs (AMD EPYC), summing to 16 min.", "Gaussian-process model of a hybrid's correction to the bands, 4 runs: 2 s each on 4 vCPUs (AMD EPYC), summing to 8 s.", "HSE06+SOC single point with band energies, 7 runs (16 atoms, 18 k-points, bands at 6 k-points, light settings): 1.7 to 2.0 min each on 32 vCPUs (AMD EPYC), summing to 13 min.", "BoltzTraP2, band interpolation and Boltzmann transport (16 atoms, 21 bands, 606 irreducible k-points): 21 s on 4 vCPUs (AMD EPYC).", "BoltzTraP2, band interpolation and search for valleys (16 atoms, 21 bands, 606 irreducible k-points): 12 s on 4 vCPUs (AMD EPYC).", "Together these used 11 vCPU-hours."]}}